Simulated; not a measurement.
{"material": "amorphous Al₀.₇Mg₀.₃O₁.₃₅ on 4H-SiC", "family": "amorphous insulators on GaN and silicon carbide", "design": {"channel": "4H-SiC", "host": "Al", "guest": "Mg", "share": 0.3, "nitrogen": 0}, "what": "one periodic stack of amorphous Al₀.₇Mg₀.₃O₁.₃₅ and 4H-SiC(0001), with two interfaces", "formula": "Al34Mg15C120H24O78Si120", "method": "Quenched from the melt with the learned potential PET-MAD, and partly relaxed in r²SCAN with the channel's inner planes held. The barriers use this stack's line-up, HSE06 edges for the channel, and dielectric-dependent PBE0 edges for the vibrating glass. The channel is two mirrored halves, whose backs are capped with hydrogen and face each other across a gap.", "check_against_measurements": {"summary": "Barriers for holes were compared with 18 photoemission values from three groups, mostly of simple oxides on GaN. A change of insulator within one group's values was 0.63 eV off, against 1.03 eV for predicting no change, but among the metal oxides alone it was hardly better than predicting no change. Barriers for electrons failed the same check (1.6 eV off, no better than no change), and oxynitrides, the interface's own dipole and the other properties are unchecked.", "properties": {"barrier for holes": {"bar": "missed, with an error in a change of 0.63 eV, where 0.5 was allowed and predicting no change gives 1.03", "least_change_taken_as_resolved": "0.65 eV"}}, "failed": {"barrier for electrons": "an error in a change of 1.63 eV, against a bar of 0.50 and 1.60 for predicting no change"}}, "caveats": ["The hybrid's gaps of these glasses can miss those of real films by about 2 eV either way. Silica's is 9.9 eV against a measured 8.9 (Afanas'ev and Stesmans, 2000), and MgO's barriers on GaN are 2.3 eV for holes and 0.1 for electrons, against a measured 1.2 and 2.8 (Supardan and colleagues, 2019)."], "caution": "Some of these results are doubtful; see the notes after them.", "against_photoemission": "This very pair wasn't compared. In the check's Al₂O₃ on 4H-SiC, the insulator's conduction edge over the channel's valence edge is 0.82 eV below one group's measured value, and the barrier for holes is 0.71 eV above one group's measured value. This design may miss by another amount.", "quench_ps": 13.8, "barriers_ev": {"electrons": 1.464, "holes": 2.354}, "r2scan_gap_at_one_k_point_ev": 2.95, "largest_force_left_ev_angstrom": 0.131, "structure_from_learned_potential": {"lattice_angstrom": [[9.228, 5.328, 0.0], [-9.228, 5.328, 0.0], [0.0, 0.0, 44.765]], "sites_fractional": [["Si", 0.9951, 0.5006, 0.6132], ["Si", 0.1633, 0.8366, 0.6128], ["Si", 0.9966, 0.9987, 0.6115], ["Si", 0.1655, 0.3353, 0.6116], ["Si", 0.333, 0.6689, 0.6116], ["Si", 0.3294, 0.1689, 0.6126], ["Si", 0.497, 0.5025, 0.6117], ["Si", 0.6685, 0.8384, 0.6123], ["Si", 0.4999, 0.9995, 0.6126], ["Si", 0.6645, 0.3335, 0.6121], ["Si", 0.8333, 0.6675, 0.6122], ["Si", 0.8298, 0.167, 0.6124], ["C", 0.1644, 0.6686, 0.5994], ["C", 0.3334, 0.0022, 0.5993], ["C", 0.1637, 0.1667, 0.5983], ["C", 0.3312, 0.5015, 0.5976], ["C", 0.5007, 0.8352, 0.5982], ["C", 0.4976, 0.3346, 0.5987], ["C", 0.6665, 0.6695, 0.599], ["C", 0.8328, 0.0027, 0.598], ["C", 0.6643, 0.1668, 0.5984], ["C", 0.8302, 0.5005, 0.5981], ["C", 0.9978, 0.8336, 0.5977], ["C", 0.9974, 0.3342, 0.5989], ["Si", 0.166, 0.6669, 0.5564], ["Si", 0.3335, 0.0004, 0.5563], ["Si", 0.1661, 0.1666, 0.5559], ["Si", 0.3329, 0.5002, 0.5556], ["Si", 0.5003, 0.8338, 0.5558], ["Si", 0.4995, 0.3334, 0.5561], ["Si", 0.6667, 0.6673, 0.5561], ["Si", 0.8332, 0.0005, 0.5558], ["Si", 0.6662, 0.1666, 0.556], ["Si", 0.8328, 0.5001, 0.5559], ["Si", 0.9996, 0.8331, 0.5557], ["Si", 0.9994, 0.3335, 0.5562], ["C", 0.1667, 0.5, 0.542], ["C", 0.3333, 0.8333, 0.542], ["C", 0.1667, 1.0, 0.542], ["C", 0.3333, 0.3333, 0.542], ["C", 0.5, 0.6667, 0.542], ["C", 0.5, 0.1667, 0.542], ["C", 0.6667, 0.5, 0.542], ["C", 0.8333, 0.8333, 0.542], ["C", 0.6667, 1.0, 0.542], ["C", 0.8333, 0.3333, 0.542], ["C", 0.0, 0.6667, 0.542], ["C", 0.0, 0.1667, 0.542], ["Si", 0.1667, 0.5, 0.4997], ["Si", 0.3333, 0.8333, 0.4997], ["Si", 0.1667, 1.0, 0.4997], ["Si", 0.3333, 0.3333, 0.4997], ["Si", 0.5, 0.6667, 0.4997], ["Si", 0.5, 0.1667, 0.4997], ["Si", 0.6667, 0.5, 0.4997], ["Si", 0.8333, 0.8333, 0.4997], ["Si", 0.6667, 1.0, 0.4997], ["Si", 0.8333, 0.3333, 0.4997], ["Si", 0.0, 0.6667, 0.4997], ["Si", 0.0, 0.1667, 0.4997], ["C", 0.1667, 0.6667, 0.4856], ["C", 0.3333, 0.0, 0.4856], ["C", 0.1667, 0.1667, 0.4856], ["C", 0.3333, 0.5, 0.4856], ["C", 0.5, 0.8333, 0.4856], ["C", 0.5, 0.3333, 0.4856], ["C", 0.6667, 0.6667, 0.4856], ["C", 0.8333, 0.0, 0.4856], ["C", 0.6667, 0.1667, 0.4856], ["C", 0.8333, 0.5, 0.4856], ["C", 0.0, 0.8333, 0.4856], ["C", 0.0, 0.3333, 0.4856], ["Si", 0.1667, 0.6667, 0.4434], ["Si", 0.3333, 0.0, 0.4434], ["Si", 0.1667, 0.1667, 0.4434], ["Si", 0.3333, 0.5, 0.4434], ["Si", 0.5, 0.8333, 0.4434], ["Si", 0.5, 0.3333, 0.4434], ["Si", 0.6667, 0.6667, 0.4434], ["Si", 0.8333, 0.0, 0.4434], ["Si", 0.6667, 0.1667, 0.4434], ["Si", 0.8333, 0.5, 0.4434], ["Si", 0.0, 0.8333, 0.4434], ["Si", 0.0, 0.3333, 0.4434], ["C", 1.0, 0.5, 0.4295], ["C", 0.1667, 0.8333, 0.4295], ["C", 0.0, 0.0, 0.4295], ["C", 0.1667, 0.3333, 0.4295], ["C", 0.3333, 0.6667, 0.4295], ["C", 0.3333, 0.1667, 0.4295], ["C", 0.5, 0.5, 0.4295], ["C", 0.6667, 0.8333, 0.4295], ["C", 0.5, 1.0, 0.4295], ["C", 0.6667, 0.3333, 0.4295], ["C", 0.8333, 0.6667, 0.4295], ["C", 0.8333, 0.1667, 0.4295], ["Si", 1.0, 0.5, 0.3872], ["Si", 0.1667, 0.8333, 0.3872], ["Si", 0.0, 0.0, 0.3872], ["Si", 0.1667, 0.3333, 0.3872], ["Si", 0.3333, 0.6667, 0.3872], ["Si", 0.3333, 0.1667, 0.3872], ["Si", 0.5, 0.5, 0.3872], ["Si", 0.6667, 0.8333, 0.3872], ["Si", 0.5, 1.0, 0.3872], ["Si", 0.6667, 0.3333, 0.3872], ["Si", 0.8333, 0.6667, 0.3872], ["Si", 0.8333, 0.1667, 0.3872], ["C", 0.1667, 0.6667, 0.3731], ["C", 0.3333, 0.0, 0.3731], ["C", 0.1667, 0.1667, 0.3731], ["C", 0.3333, 0.5, 0.3731], ["C", 0.5, 0.8333, 0.3731], ["C", 0.5, 0.3333, 0.3731], ["C", 0.6667, 0.6667, 0.3731], ["C", 0.8333, 0.0, 0.3731], ["C", 0.6667, 0.1667, 0.3731], ["C", 0.8333, 0.5, 0.3731], ["C", 0.0, 0.8333, 0.3731], ["C", 0.0, 0.3333, 0.3731], ["H", 0.1667, 0.6667, 0.3492], ["H", 0.3333, 0.0, 0.3492], ["H", 0.1667, 0.1667, 0.3492], ["H", 0.3333, 0.5, 0.3492], ["H", 0.5, 0.8333, 0.3492], ["H", 0.5, 0.3333, 0.3492], ["H", 0.6667, 0.6667, 0.3492], ["H", 0.8333, 0.0, 0.3492], ["H", 0.6667, 0.1667, 0.3492], ["H", 0.8333, 0.5, 0.3492], ["H", 0.0, 0.8333, 0.3492], ["H", 0.0, 0.3333, 0.3492], ["Si", 0.0053, 0.5037, 0.9982], ["Si", 0.1725, 0.8418, 0.9994], ["Si", 0.0013, 0.0017, 0.0007], ["Si", 0.1688, 0.3385, 0.0007], ["Si", 0.3388, 0.6708, 0.0003], ["Si", 0.3339, 0.1712, 0.0006], ["Si", 0.5028, 0.507, 0.9993], ["Si", 0.6695, 0.8376, 0.0011], ["Si", 0.4984, 0.0055, 0.9997], ["Si", 0.6707, 0.3377, 0.9992], ["Si", 0.8384, 0.6707, 0.9986], ["Si", 0.8339, 0.1659, 0.0001], ["C", 0.1711, 0.6726, 0.0127], ["C", 0.3348, 0.0053, 0.0143], ["C", 0.167, 0.1703, 0.0138], ["C", 0.336, 0.5034, 0.0144], ["C", 0.5016, 0.8388, 0.0139], ["C", 0.502, 0.3386, 0.013], ["C", 0.6703, 0.6695, 0.0133], ["C", 0.8361, 0.0011, 0.0148], ["C", 0.6674, 0.1687, 0.0135], ["C", 0.8382, 0.5042, 0.0127], ["C", 0.0038, 0.8365, 0.0138], ["C", 0.0008, 0.3357, 0.0138], ["Si", 0.1672, 0.6677, 0.0557], ["Si", 0.3335, 0.0006, 0.0565], ["Si", 0.1665, 0.1673, 0.0564], ["Si", 0.3338, 0.5005, 0.0565], ["Si", 0.5, 0.8344, 0.0563], ["Si", 0.5005, 0.3346, 0.0559], ["Si", 0.6674, 0.6668, 0.056], ["Si", 0.8339, 0.0, 0.0566], ["Si", 0.6667, 0.167, 0.056], ["Si", 0.8344, 0.5008, 0.0556], ["Si", 0.0005, 0.8335, 0.0562], ["Si", 0.9999, 0.3339, 0.0561], ["C", 0.1667, 0.5, 0.0702], ["C", 0.3333, 0.8333, 0.0702], ["C", 0.1667, 1.0, 0.0702], ["C", 0.3333, 0.3333, 0.0702], ["C", 0.5, 0.6667, 0.0702], ["C", 0.5, 0.1667, 0.0702], ["C", 0.6667, 0.5, 0.0702], ["C", 0.8333, 0.8333, 0.0702], ["C", 0.6667, 1.0, 0.0702], ["C", 0.8333, 0.3333, 0.0702], ["C", 0.0, 0.6667, 0.0702], ["C", 0.0, 0.1667, 0.0702], ["Si", 0.1667, 0.5, 0.1125], ["Si", 0.3333, 0.8333, 0.1125], ["Si", 0.1667, 1.0, 0.1125], ["Si", 0.3333, 0.3333, 0.1125], ["Si", 0.5, 0.6667, 0.1125], ["Si", 0.5, 0.1667, 0.1125], ["Si", 0.6667, 0.5, 0.1125], ["Si", 0.8333, 0.8333, 0.1125], ["Si", 0.6667, 1.0, 0.1125], ["Si", 0.8333, 0.3333, 0.1125], ["Si", 0.0, 0.6667, 0.1125], ["Si", 0.0, 0.1667, 0.1125], ["C", 0.1667, 0.6667, 0.1266], ["C", 0.3333, 0.0, 0.1266], ["C", 0.1667, 0.1667, 0.1266], ["C", 0.3333, 0.5, 0.1266], ["C", 0.5, 0.8333, 0.1266], ["C", 0.5, 0.3333, 0.1266], ["C", 0.6667, 0.6667, 0.1266], ["C", 0.8333, 0.0, 0.1266], ["C", 0.6667, 0.1667, 0.1266], ["C", 0.8333, 0.5, 0.1266], ["C", 0.0, 0.8333, 0.1266], ["C", 0.0, 0.3333, 0.1266], ["Si", 0.1667, 0.6667, 0.1687], ["Si", 0.3333, 0.0, 0.1687], ["Si", 0.1667, 0.1667, 0.1687], ["Si", 0.3333, 0.5, 0.1687], ["Si", 0.5, 0.8333, 0.1687], ["Si", 0.5, 0.3333, 0.1687], ["Si", 0.6667, 0.6667, 0.1687], ["Si", 0.8333, 0.0, 0.1687], ["Si", 0.6667, 0.1667, 0.1687], ["Si", 0.8333, 0.5, 0.1687], ["Si", 0.0, 0.8333, 0.1687], ["Si", 0.0, 0.3333, 0.1687], ["C", 1.0, 0.5, 0.1827], ["C", 0.1667, 0.8333, 0.1827], ["C", 0.0, 0.0, 0.1827], ["C", 0.1667, 0.3333, 0.1827], ["C", 0.3333, 0.6667, 0.1827], ["C", 0.3333, 0.1667, 0.1827], ["C", 0.5, 0.5, 0.1827], ["C", 0.6667, 0.8333, 0.1827], ["C", 0.5, 1.0, 0.1827], ["C", 0.6667, 0.3333, 0.1827], ["C", 0.8333, 0.6667, 0.1827], ["C", 0.8333, 0.1667, 0.1827], ["Si", 1.0, 0.5, 0.225], ["Si", 0.1667, 0.8333, 0.225], ["Si", 0.0, 0.0, 0.225], ["Si", 0.1667, 0.3333, 0.225], ["Si", 0.3333, 0.6667, 0.225], ["Si", 0.3333, 0.1667, 0.225], ["Si", 0.5, 0.5, 0.225], ["Si", 0.6667, 0.8333, 0.225], ["Si", 0.5, 1.0, 0.225], ["Si", 0.6667, 0.3333, 0.225], ["Si", 0.8333, 0.6667, 0.225], ["Si", 0.8333, 0.1667, 0.225], ["C", 0.1667, 0.6667, 0.2391], ["C", 0.3333, 0.0, 0.2391], ["C", 0.1667, 0.1667, 0.2391], ["C", 0.3333, 0.5, 0.2391], ["C", 0.5, 0.8333, 0.2391], ["C", 0.5, 0.3333, 0.2391], ["C", 0.6667, 0.6667, 0.2391], ["C", 0.8333, 0.0, 0.2391], ["C", 0.6667, 0.1667, 0.2391], ["C", 0.8333, 0.5, 0.2391], ["C", 0.0, 0.8333, 0.2391], ["C", 0.0, 0.3333, 0.2391], ["H", 0.1667, 0.6667, 0.263], ["H", 0.3333, 0.0, 0.263], ["H", 0.1667, 0.1667, 0.263], ["H", 0.3333, 0.5, 0.263], ["H", 0.5, 0.8333, 0.263], ["H", 0.5, 0.3333, 0.263], ["H", 0.6667, 0.6667, 0.263], ["H", 0.8333, 0.0, 0.263], ["H", 0.6667, 0.1667, 0.263], ["H", 0.8333, 0.5, 0.263], ["H", 0.0, 0.8333, 0.263], ["H", 0.0, 0.3333, 0.263], ["Mg", 0.0036, 0.1678, 0.9449], ["O", 0.5112, 0.1646, 0.6946], ["O", 0.8328, 0.1057, 0.7639], ["O", 0.6496, 0.2663, 0.8029], ["O", 0.3455, 0.656, 0.9631], ["O", 0.7784, 0.4765, 0.9072], ["Mg", 0.9984, 0.3397, 0.6767], ["Al", 0.0046, 0.8357, 0.6739], ["O", 0.5173, 0.8139, 0.9158], ["Al", 0.1352, 0.6899, 0.8301], ["Al", 0.8405, 0.0057, 0.675], ["O", 0.0, 0.6709, 0.6927], ["Mg", 0.4149, 0.3452, 0.9378], ["Mg", 0.0208, 0.8869, 0.8013], ["O", 0.199, 0.1003, 0.8625], ["O", 0.3279, 0.0172, 0.7425], ["O", 0.1164, 0.83, 0.8458], ["Al", 0.189, 0.2041, 0.833], ["Al", 0.9807, 0.3469, 0.8396], ["O", 0.8314, 0.1437, 0.9644], ["Al", 0.8318, 0.1559, 0.8914], ["O", 0.856, 0.8427, 0.6957], ["Al", 0.5298, 0.6909, 0.9417], ["Al", 0.3761, 0.189, 0.8841], ["Al", 0.17, 0.0445, 0.7361], ["Mg", 0.8216, 0.4707, 0.8643], ["O", 0.2259, 0.5112, 0.9093], ["Mg", 0.6657, 0.6736, 0.6746], ["O", 0.0117, 0.226, 0.9042], ["O", 0.1418, 0.3367, 0.8496], ["O", 0.9864, 0.9879, 0.6486], ["Al", 0.3403, 0.5178, 0.6735], ["O", 0.7126, 0.8461, 0.7444], ["O", 0.3286, 0.1675, 0.9638], ["O", 0.4918, 0.2241, 0.9182], ["Al", 0.8372, 0.5031, 0.6771], ["O", 0.1736, 0.3401, 0.6484], ["Al", 0.7089, 0.6792, 0.8344], ["O", 0.5034, 0.991, 0.6502], ["O", 0.9046, 0.2462, 0.8079], ["O", 0.0512, 0.6719, 0.7942], ["O", 0.639, 0.1407, 0.748], ["O", 0.6784, 0.8532, 0.6498], ["O", 0.4829, 0.009, 0.9624], ["O", 0.4917, 0.5054, 0.6484], ["O", 0.0207, 0.9032, 0.7544], ["O", 0.7743, 0.6305, 0.7498], ["Mg", 0.3289, 0.0038, 0.6744], ["Al", 0.7775, 0.2426, 0.7772], ["Al", 0.6829, 0.3106, 0.9261], ["O", 0.8928, 0.4247, 0.7648], ["Mg", 0.8211, 0.0125, 0.8081], ["O", 0.3228, 0.3511, 0.6927], ["Al", 0.1248, 0.9197, 0.8789], ["O", 0.6708, 0.5056, 0.6949], ["Al", 0.157, 0.6555, 0.7005], ["O", 0.822, 0.3398, 0.6932], ["O", 0.5097, 0.2363, 0.8541], ["O", 0.8204, 0.2631, 0.8622], ["O", 0.0319, 0.5084, 0.9622], ["O", 0.5761, 0.7188, 0.8525], ["O", 0.7962, 0.6459, 0.8643], ["O", 0.9765, 0.4915, 0.6492], ["O", 0.7133, 0.1702, 0.916], ["Al", 0.0107, 0.8453, 0.947], ["O", 0.057, 0.0953, 0.8074], ["O", 0.503, 0.6814, 0.7955], ["Al", 0.6827, 0.0011, 0.739], ["O", 0.179, 0.8707, 0.9618], ["O", 0.8408, 0.6707, 0.6495], ["O", 0.8155, 0.1553, 0.6496], ["O", 0.1557, 0.8547, 0.6491], ["Al", 0.0779, 0.5519, 0.7689], ["Mg", 0.4964, 0.3386, 0.6743], ["Al", 0.1699, 0.1863, 0.6764], ["O", 0.0092, 0.5206, 0.8454], ["Mg", 0.8145, 0.5401, 0.7839], ["O", 0.3051, 0.6987, 0.8274], ["O", 0.4893, 0.854, 0.7488], ["O", 0.657, 0.8369, 0.9648], ["Mg", 0.3239, 0.5017, 0.8056], ["O", 0.7735, 0.977, 0.8843], ["O", 0.1576, 0.0158, 0.6954], ["Al", 0.6767, 0.1797, 0.6769], ["O", 0.4935, 0.6796, 0.6907], ["O", 0.3488, 0.6738, 0.6481], ["O", 0.6624, 0.3274, 0.649], ["O", 0.3325, 0.8306, 0.6961], ["O", 0.672, 0.3427, 0.9635], ["O", 0.9986, 0.1596, 0.69], ["Al", 0.4965, 0.7876, 0.8252], ["O", 0.8225, 0.8259, 0.8124], ["Al", 0.6106, 0.5008, 0.7334], ["Al", 0.8516, 0.8089, 0.7367], ["Mg", 0.0438, 0.219, 0.774], ["O", 0.1781, 0.6844, 0.7406], ["O", 0.5316, 0.3319, 0.7486], ["O", 0.9823, 0.8175, 0.9079], ["Mg", 0.2762, 0.4039, 0.7336], ["O", 0.17, 0.3457, 0.9632], ["O", 0.6193, 0.9718, 0.8229], ["O", 0.1729, 0.4511, 0.7738], ["Al", 0.532, 0.3321, 0.8185], ["O", 0.6764, 0.0058, 0.6961], ["O", 0.3266, 0.3191, 0.8984], ["Mg", 0.6417, 0.9951, 0.9406], ["O", 0.1796, 0.2046, 0.7462], ["O", 0.6662, 0.5161, 0.815], ["O", 0.477, 0.5492, 0.7421], ["Al", 0.3619, 0.0478, 0.9404], ["O", 0.8604, 0.6919, 0.9621], ["O", 0.0057, 0.9983, 0.9629], ["O", 0.1831, 0.5057, 0.6956], ["O", 0.3197, 0.1722, 0.6497], ["O", 0.4994, 0.5217, 0.962], ["O", 0.3597, 0.3306, 0.8167], ["Al", 0.3361, 0.8555, 0.737], ["Al", 0.1831, 0.5127, 0.9457], ["Al", 0.6294, 0.8038, 0.8884], ["O", 0.6536, 0.6802, 0.9131], ["Al", 0.1853, 0.3552, 0.8902], ["O", 0.2759, 0.0006, 0.9043], ["Al", 0.5077, 0.1746, 0.7347], ["Al", 0.5382, 0.7188, 0.7576], ["Mg", 0.6336, 0.1483, 0.8382], ["Al", 0.4941, 0.8319, 0.6744], ["Al", 0.7977, 0.6519, 0.9033]]}, "structure_after_r2scan": {"lattice_angstrom": [[9.228, 5.328, 0.0], [-9.228, 5.328, 0.0], [0.0, 0.0, 44.765]], "sites_fractional": [["Si", 0.9945, 0.4967, 0.6133], ["Si", 0.1622, 0.8327, 0.6129], ["Si", 0.9957, 0.9948, 0.6117], ["Si", 0.165, 0.3318, 0.6119], ["Si", 0.3321, 0.6646, 0.612], ["Si", 0.3283, 0.165, 0.6128], ["Si", 0.4961, 0.4984, 0.612], ["Si", 0.6673, 0.8342, 0.6125], ["Si", 0.4989, 0.9953, 0.6128], ["Si", 0.6639, 0.3296, 0.6123], ["Si", 0.8324, 0.6634, 0.6123], ["Si", 0.8289, 0.163, 0.6126], ["C", 0.1639, 0.6651, 0.5995], ["C", 0.3325, 0.9986, 0.5994], ["C", 0.1627, 0.1632, 0.5984], ["C", 0.3306, 0.498, 0.5977], ["C", 0.4995, 0.8312, 0.5983], ["C", 0.4969, 0.3309, 0.5988], ["C", 0.6656, 0.6656, 0.5991], ["C", 0.8319, 0.9989, 0.5981], ["C", 0.6633, 0.163, 0.5985], ["C", 0.8296, 0.4968, 0.5982], ["C", 0.9967, 0.83, 0.5978], ["C", 0.9969, 0.3306, 0.599], ["Si", 0.1659, 0.6666, 0.5567], ["Si", 0.3335, 0.0002, 0.5566], ["Si", 0.166, 0.1663, 0.5561], ["Si", 0.3328, 0.4999, 0.5559], ["Si", 0.5003, 0.8335, 0.5561], ["Si", 0.4995, 0.3331, 0.5563], ["Si", 0.6667, 0.667, 0.5564], ["Si", 0.8332, 0.0003, 0.556], ["Si", 0.6661, 0.1662, 0.5562], ["Si", 0.8327, 0.4999, 0.5562], ["Si", 0.9994, 0.8328, 0.5559], ["Si", 0.9993, 0.3331, 0.5565], ["C", 0.1667, 0.5, 0.542], ["C", 0.3333, 0.8333, 0.542], ["C", 0.1667, 1.0, 0.542], ["C", 0.3333, 0.3333, 0.542], ["C", 0.5, 0.6667, 0.542], ["C", 0.5, 0.1667, 0.542], ["C", 0.6667, 0.5, 0.542], ["C", 0.8333, 0.8333, 0.542], ["C", 0.6667, 1.0, 0.542], ["C", 0.8333, 0.3333, 0.542], ["C", 0.0, 0.6667, 0.542], ["C", 0.0, 0.1667, 0.542], ["Si", 0.1667, 0.5, 0.4997], ["Si", 0.3333, 0.8333, 0.4997], ["Si", 0.1667, 1.0, 0.4997], ["Si", 0.3333, 0.3333, 0.4997], ["Si", 0.5, 0.6667, 0.4997], ["Si", 0.5, 0.1667, 0.4997], ["Si", 0.6667, 0.5, 0.4997], ["Si", 0.8333, 0.8333, 0.4997], ["Si", 0.6667, 1.0, 0.4997], ["Si", 0.8333, 0.3333, 0.4997], ["Si", 0.0, 0.6667, 0.4997], ["Si", 0.0, 0.1667, 0.4997], ["C", 0.1667, 0.6667, 0.4856], ["C", 0.3333, 0.0, 0.4856], ["C", 0.1667, 0.1667, 0.4856], ["C", 0.3333, 0.5, 0.4856], ["C", 0.5, 0.8333, 0.4856], ["C", 0.5, 0.3333, 0.4856], ["C", 0.6667, 0.6667, 0.4856], ["C", 0.8333, 0.0, 0.4856], ["C", 0.6667, 0.1667, 0.4856], ["C", 0.8333, 0.5, 0.4856], ["C", 0.0, 0.8333, 0.4856], ["C", 0.0, 0.3333, 0.4856], ["Si", 0.1667, 0.6667, 0.4434], ["Si", 0.3333, 0.0, 0.4434], ["Si", 0.1667, 0.1667, 0.4434], ["Si", 0.3333, 0.5, 0.4434], ["Si", 0.5, 0.8333, 0.4434], ["Si", 0.5, 0.3333, 0.4434], ["Si", 0.6667, 0.6667, 0.4434], ["Si", 0.8333, 0.0, 0.4434], ["Si", 0.6667, 0.1667, 0.4434], ["Si", 0.8333, 0.5, 0.4434], ["Si", 0.0, 0.8333, 0.4434], ["Si", 0.0, 0.3333, 0.4434], ["C", 1.0, 0.5, 0.4295], ["C", 0.1667, 0.8333, 0.4295], ["C", 0.0, 0.0, 0.4295], ["C", 0.1667, 0.3333, 0.4295], ["C", 0.3333, 0.6667, 0.4295], ["C", 0.3333, 0.1667, 0.4295], ["C", 0.5, 0.5, 0.4295], ["C", 0.6667, 0.8333, 0.4295], ["C", 0.5, 1.0, 0.4295], ["C", 0.6667, 0.3333, 0.4295], ["C", 0.8333, 0.6667, 0.4295], ["C", 0.8333, 0.1667, 0.4295], ["Si", 1.0, 0.5, 0.3872], ["Si", 0.1667, 0.8333, 0.3872], ["Si", 0.0, 0.0, 0.3872], ["Si", 0.1667, 0.3333, 0.3872], ["Si", 0.3333, 0.6667, 0.3872], ["Si", 0.3333, 0.1667, 0.3872], ["Si", 0.5, 0.5, 0.3872], ["Si", 0.6667, 0.8333, 0.3872], ["Si", 0.5, 1.0, 0.3872], ["Si", 0.6667, 0.3333, 0.3872], ["Si", 0.8333, 0.6667, 0.3872], ["Si", 0.8333, 0.1667, 0.3872], ["C", 0.1667, 0.6667, 0.3731], ["C", 0.3333, 0.0, 0.3731], ["C", 0.1667, 0.1667, 0.3731], ["C", 0.3333, 0.5, 0.3731], ["C", 0.5, 0.8333, 0.3731], ["C", 0.5, 0.3333, 0.3731], ["C", 0.6667, 0.6667, 0.3731], ["C", 0.8333, 0.0, 0.3731], ["C", 0.6667, 0.1667, 0.3731], ["C", 0.8333, 0.5, 0.3731], ["C", 0.0, 0.8333, 0.3731], ["C", 0.0, 0.3333, 0.3731], ["H", 0.1667, 0.6667, 0.3492], ["H", 0.3333, 0.0, 0.3492], ["H", 0.1667, 0.1667, 0.3492], ["H", 0.3333, 0.5, 0.3492], ["H", 0.5, 0.8333, 0.3492], ["H", 0.5, 0.3333, 0.3492], ["H", 0.6667, 0.6667, 0.3492], ["H", 0.8333, 0.0, 0.3492], ["H", 0.6667, 0.1667, 0.3492], ["H", 0.8333, 0.5, 0.3492], ["H", 0.0, 0.8333, 0.3492], ["H", 0.0, 0.3333, 0.3492], ["Si", 0.0051, 0.5006, 0.9981], ["Si", 0.1716, 0.8383, 0.9996], ["Si", 0.0005, 0.9982, 0.0006], ["Si", 0.1681, 0.3352, 0.0008], ["Si", 0.338, 0.6674, 0.0001], ["Si", 0.3335, 0.1674, 0.0005], ["Si", 0.502, 0.5031, 0.9994], ["Si", 0.6686, 0.8339, 0.0009], ["Si", 0.4983, 0.0023, 0.9998], ["Si", 0.6704, 0.3344, 0.9989], ["Si", 0.8375, 0.6675, 0.9987], ["Si", 0.833, 0.1627, 1.0], ["C", 0.1706, 0.6696, 0.0127], ["C", 0.3345, 0.0021, 0.0144], ["C", 0.1668, 0.1671, 0.0137], ["C", 0.3353, 0.5004, 0.0144], ["C", 0.501, 0.8355, 0.0138], ["C", 0.5019, 0.335, 0.0129], ["C", 0.6695, 0.6664, 0.0134], ["C", 0.8351, 0.998, 0.0147], ["C", 0.6672, 0.1663, 0.0134], ["C", 0.8376, 0.501, 0.0126], ["C", 0.003, 0.8334, 0.0139], ["C", 0.9999, 0.3326, 0.0137], ["Si", 0.1673, 0.6677, 0.0556], ["Si", 0.3335, 0.0004, 0.0564], ["Si", 0.1664, 0.1671, 0.0562], ["Si", 0.3337, 0.5001, 0.0563], ["Si", 0.4998, 0.8342, 0.0561], ["Si", 0.5004, 0.3343, 0.0557], ["Si", 0.6674, 0.6665, 0.0558], ["Si", 0.8338, 0.9997, 0.0564], ["Si", 0.6667, 0.1667, 0.0558], ["Si", 0.8345, 0.5005, 0.0553], ["Si", 0.0004, 0.8333, 0.0561], ["Si", 0.9997, 0.3335, 0.0559], ["C", 0.1667, 0.5, 0.0702], ["C", 0.3333, 0.8333, 0.0702], ["C", 0.1667, 1.0, 0.0702], ["C", 0.3333, 0.3333, 0.0702], ["C", 0.5, 0.6667, 0.0702], ["C", 0.5, 0.1667, 0.0702], ["C", 0.6667, 0.5, 0.0702], ["C", 0.8333, 0.8333, 0.0702], ["C", 0.6667, 1.0, 0.0702], ["C", 0.8333, 0.3333, 0.0702], ["C", 0.0, 0.6667, 0.0702], ["C", 0.0, 0.1667, 0.0702], ["Si", 0.1667, 0.5, 0.1125], ["Si", 0.3333, 0.8333, 0.1125], ["Si", 0.1667, 1.0, 0.1125], ["Si", 0.3333, 0.3333, 0.1125], ["Si", 0.5, 0.6667, 0.1125], ["Si", 0.5, 0.1667, 0.1125], ["Si", 0.6667, 0.5, 0.1125], ["Si", 0.8333, 0.8333, 0.1125], ["Si", 0.6667, 1.0, 0.1125], ["Si", 0.8333, 0.3333, 0.1125], ["Si", 0.0, 0.6667, 0.1125], ["Si", 0.0, 0.1667, 0.1125], ["C", 0.1667, 0.6667, 0.1266], ["C", 0.3333, 0.0, 0.1266], ["C", 0.1667, 0.1667, 0.1266], ["C", 0.3333, 0.5, 0.1266], ["C", 0.5, 0.8333, 0.1266], ["C", 0.5, 0.3333, 0.1266], ["C", 0.6667, 0.6667, 0.1266], ["C", 0.8333, 0.0, 0.1266], ["C", 0.6667, 0.1667, 0.1266], ["C", 0.8333, 0.5, 0.1266], ["C", 0.0, 0.8333, 0.1266], ["C", 0.0, 0.3333, 0.1266], ["Si", 0.1667, 0.6667, 0.1687], ["Si", 0.3333, 0.0, 0.1687], ["Si", 0.1667, 0.1667, 0.1687], ["Si", 0.3333, 0.5, 0.1687], ["Si", 0.5, 0.8333, 0.1687], ["Si", 0.5, 0.3333, 0.1687], ["Si", 0.6667, 0.6667, 0.1687], ["Si", 0.8333, 0.0, 0.1687], ["Si", 0.6667, 0.1667, 0.1687], ["Si", 0.8333, 0.5, 0.1687], ["Si", 0.0, 0.8333, 0.1687], ["Si", 0.0, 0.3333, 0.1687], ["C", 1.0, 0.5, 0.1827], ["C", 0.1667, 0.8333, 0.1827], ["C", 0.0, 0.0, 0.1827], ["C", 0.1667, 0.3333, 0.1827], ["C", 0.3333, 0.6667, 0.1827], ["C", 0.3333, 0.1667, 0.1827], ["C", 0.5, 0.5, 0.1827], ["C", 0.6667, 0.8333, 0.1827], ["C", 0.5, 1.0, 0.1827], ["C", 0.6667, 0.3333, 0.1827], ["C", 0.8333, 0.6667, 0.1827], ["C", 0.8333, 0.1667, 0.1827], ["Si", 1.0, 0.5, 0.225], ["Si", 0.1667, 0.8333, 0.225], ["Si", 0.0, 0.0, 0.225], ["Si", 0.1667, 0.3333, 0.225], ["Si", 0.3333, 0.6667, 0.225], ["Si", 0.3333, 0.1667, 0.225], ["Si", 0.5, 0.5, 0.225], ["Si", 0.6667, 0.8333, 0.225], ["Si", 0.5, 1.0, 0.225], ["Si", 0.6667, 0.3333, 0.225], ["Si", 0.8333, 0.6667, 0.225], ["Si", 0.8333, 0.1667, 0.225], ["C", 0.1667, 0.6667, 0.2391], ["C", 0.3333, 0.0, 0.2391], ["C", 0.1667, 0.1667, 0.2391], ["C", 0.3333, 0.5, 0.2391], ["C", 0.5, 0.8333, 0.2391], ["C", 0.5, 0.3333, 0.2391], ["C", 0.6667, 0.6667, 0.2391], ["C", 0.8333, 0.0, 0.2391], ["C", 0.6667, 0.1667, 0.2391], ["C", 0.8333, 0.5, 0.2391], ["C", 0.0, 0.8333, 0.2391], ["C", 0.0, 0.3333, 0.2391], ["H", 0.1667, 0.6667, 0.263], ["H", 0.3333, 0.0, 0.263], ["H", 0.1667, 0.1667, 0.263], ["H", 0.3333, 0.5, 0.263], ["H", 0.5, 0.8333, 0.263], ["H", 0.5, 0.3333, 0.263], ["H", 0.6667, 0.6667, 0.263], ["H", 0.8333, 0.0, 0.263], ["H", 0.6667, 0.1667, 0.263], ["H", 0.8333, 0.5, 0.263], ["H", 0.0, 0.8333, 0.263], ["H", 0.0, 0.3333, 0.263], ["Mg", 0.0029, 0.1625, 0.9451], ["O", 0.5101, 0.1572, 0.6947], ["O", 0.8319, 0.0936, 0.7636], ["O", 0.6487, 0.2535, 0.803], ["O", 0.3452, 0.6512, 0.9631], ["O", 0.7783, 0.4676, 0.9071], ["Mg", 0.9972, 0.3329, 0.6765], ["Al", 0.0033, 0.829, 0.6738], ["O", 0.517, 0.8058, 0.9155], ["Al", 0.1354, 0.6777, 0.8303], ["Al", 0.8397, 0.9989, 0.6751], ["O", 0.9991, 0.6648, 0.6928], ["Mg", 0.4159, 0.3387, 0.9377], ["Mg", 0.02, 0.8756, 0.8013], ["O", 0.1979, 0.0885, 0.8625], ["O", 0.3273, 0.0076, 0.7426], ["O", 0.1177, 0.8186, 0.8459], ["Al", 0.188, 0.1922, 0.833], ["Al", 0.9794, 0.3348, 0.8394], ["O", 0.8301, 0.1387, 0.9643], ["Al", 0.8308, 0.1465, 0.8912], ["O", 0.855, 0.8354, 0.6958], ["Al", 0.5293, 0.6839, 0.9417], ["Al", 0.3745, 0.1787, 0.8841], ["Al", 0.1695, 0.0346, 0.7361], ["Mg", 0.8218, 0.4609, 0.8641], ["O", 0.2251, 0.5033, 0.9092], ["Mg", 0.6645, 0.6668, 0.6745], ["O", 0.0108, 0.2182, 0.9042], ["O", 0.1397, 0.3237, 0.8498], ["O", 0.9853, 0.9818, 0.6488], ["Al", 0.3397, 0.5114, 0.6737], ["O", 0.7123, 0.8362, 0.7444], ["O", 0.3285, 0.1619, 0.9637], ["O", 0.4909, 0.2155, 0.9182], ["Al", 0.8365, 0.4963, 0.6772], ["O", 0.1732, 0.3347, 0.6487], ["Al", 0.7083, 0.6672, 0.8343], ["O", 0.5028, 0.9847, 0.6504], ["O", 0.9033, 0.2338, 0.8079], ["O", 0.0503, 0.6592, 0.7945], ["O", 0.6377, 0.1294, 0.7479], ["O", 0.6771, 0.8468, 0.6499], ["O", 0.4823, 0.003, 0.9625], ["O", 0.4907, 0.499, 0.6487], ["O", 0.0201, 0.893, 0.7543], ["O", 0.7739, 0.62, 0.7497], ["Mg", 0.3283, 0.9969, 0.6742], ["Al", 0.7767, 0.2304, 0.7771], ["Al", 0.6819, 0.302, 0.9259], ["O", 0.8918, 0.4125, 0.7648], ["Mg", 0.82, 0.9998, 0.8078], ["O", 0.3222, 0.3438, 0.6926], ["Al", 0.1246, 0.9083, 0.8788], ["O", 0.6697, 0.4979, 0.6948], ["Al", 0.1554, 0.6481, 0.7005], ["O", 0.8214, 0.3329, 0.6932], ["O", 0.5073, 0.2234, 0.8542], ["O", 0.8191, 0.2524, 0.862], ["O", 0.0329, 0.5049, 0.9621], ["O", 0.576, 0.707, 0.8526], ["O", 0.7959, 0.6359, 0.8644], ["O", 0.9755, 0.4855, 0.6493], ["O", 0.7129, 0.1621, 0.9158], ["Al", 0.0097, 0.8399, 0.947], ["O", 0.0564, 0.0837, 0.8075], ["O", 0.503, 0.6694, 0.7952], ["Al", 0.6815, 0.9904, 0.7388], ["O", 0.1774, 0.8651, 0.962], ["O", 0.8393, 0.6639, 0.6496], ["O", 0.8143, 0.1488, 0.6496], ["O", 0.1546, 0.8493, 0.6491], ["Al", 0.0764, 0.5405, 0.7688], ["Mg", 0.4955, 0.3313, 0.6741], ["Al", 0.1683, 0.1794, 0.6765], ["O", 0.0087, 0.5084, 0.8455], ["Mg", 0.8132, 0.5279, 0.7837], ["O", 0.3044, 0.685, 0.8275], ["O", 0.488, 0.8435, 0.7488], ["O", 0.656, 0.8303, 0.9647], ["Mg", 0.3244, 0.4891, 0.805], ["O", 0.7735, 0.9673, 0.8847], ["O", 0.1572, 0.0086, 0.6953], ["Al", 0.6758, 0.1731, 0.6769], ["O", 0.4928, 0.673, 0.6909], ["O", 0.3475, 0.6671, 0.6484], ["O", 0.6619, 0.3217, 0.6491], ["O", 0.3311, 0.8231, 0.6963], ["O", 0.671, 0.3364, 0.9632], ["O", 0.9973, 0.1531, 0.6901], ["Al", 0.4957, 0.774, 0.825], ["O", 0.8218, 0.8136, 0.8123], ["Al", 0.6103, 0.4906, 0.7334], ["Al", 0.851, 0.7987, 0.7367], ["Mg", 0.0426, 0.2071, 0.774], ["O", 0.1762, 0.6743, 0.7406], ["O", 0.5318, 0.3223, 0.7488], ["O", 0.9814, 0.809, 0.908], ["Mg", 0.2759, 0.3937, 0.7337], ["O", 0.169, 0.3409, 0.9633], ["O", 0.6178, 0.9584, 0.8228], ["O", 0.1716, 0.4399, 0.7737], ["Al", 0.5315, 0.3194, 0.8185], ["O", 0.6753, 0.9987, 0.6959], ["O", 0.3252, 0.3093, 0.8984], ["Mg", 0.6401, 0.9874, 0.9405], ["O", 0.18, 0.1946, 0.7465], ["O", 0.6655, 0.5036, 0.8152], ["O", 0.4769, 0.5389, 0.742], ["Al", 0.3603, 0.0403, 0.9406], ["O", 0.8601, 0.6875, 0.9624], ["O", 0.0044, 0.9928, 0.9629], ["O", 0.1815, 0.4984, 0.6956], ["O", 0.3182, 0.1656, 0.6499], ["O", 0.4986, 0.5153, 0.9621], ["O", 0.359, 0.3173, 0.8167], ["Al", 0.3348, 0.8453, 0.7373], ["Al", 0.1833, 0.5075, 0.9456], ["Al", 0.6289, 0.7941, 0.8882], ["O", 0.6528, 0.671, 0.9132], ["Al", 0.1848, 0.3468, 0.8902], ["O", 0.2741, 0.9909, 0.9046], ["Al", 0.5073, 0.1651, 0.7349], ["Al", 0.5379, 0.7087, 0.7574], ["Mg", 0.6316, 0.1347, 0.8381], ["Al", 0.4931, 0.8248, 0.6745], ["Al", 0.7971, 0.6427, 0.9034]]}, "definitions": "The barrier for holes is the channel's valence edge less the insulator's, and that for electrons is the insulator's conduction edge less the channel's. By our own rule, the glass's valence edge passes over one filled level for every 20 anions, which in oxides usually puts it 0.2 to 0.7 eV under the highest, and with nitrogen can put it further. Its conduction edge passes over up to as many empty levels that are spread over fewer than ten atoms.", "notes_on_the_results": {"known_limit": "Against 12 measured cases on GaN and SiC, ten of this method's conduction edges were within about 0.8 eV, as often high as low. MgO's was about 3 eV too low, and that of an oxide of Al and Ti 1.5 eV too high. So a change in the barrier for electrons between insulators was no better than predicting none. "}, "run_times": ["r²SCAN and HSE06 on the channel's crystal (8 atoms): 8 s on 16 vCPUs (Intel Xeon).", "melt, quench and vibrations of the glass with PET-MAD, 6 runs (127 atoms): 1,155 to 2,069 s each on 4 vCPUs (AMD EPYC, Intel Xeon).", "r²SCAN relaxation of the glass in the DFT code, 6 runs (127 atoms): 81 to 301 s each on 16 vCPUs (AMD EPYC, Intel Xeon).", "levels of the glass in the DFT code, once with HSE06 and twice with dielectric-dependent PBE0, 6 runs (127 atoms): 262 to 543 s each on 16 vCPUs (Intel Xeon).", "melt and quench of the insulator on the channel with PET-MAD, 10 runs (295 atoms): 669 to 1,123 s each on 16 vCPUs (AMD EPYC, Intel Xeon).", "r²SCAN relaxation of the stack in the DFT code, 10 runs (391 atoms): 143 to 225 s each on 16 vCPUs (AMD EPYC, Intel Xeon)."]}